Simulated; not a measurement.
{"formula": "Cu2GaAlSe2S2", "space_group": "C2", "property": "point defect", "of": {"defect": "N on Se's site"}, "method": {"name": "HSE06 supercell at one k-point, with the atoms held where r²SCAN left them after a search in PBEsol, and corrected for its size", "program": "VASP 6.6.1, with our DFT code for the band gap and the permittivities, and pydefect 0.10.1 for the correction", "known_error": "Only two deep acceptors' levels were checked, which were 0.06 and 0.13 eV deeper than measured; it binds localised holes less deeply than our study in r²SCAN, by up to 2 eV in the widest gaps."}, "notes": ["Charges from +1 to −1 were calculated, in a supercell of 48 atoms whose images lie 10.2 Å apart. There, at one mean-value k-point, away from Γ, VASP relaxed eight defect structures with PBEsol, and then, with r²SCAN, the best at each charge that the defect held. A relaxation stops, often at its first step in the second functional, once it is predicted to gain under 4 meV more in the first or 8 meV in the second, and that gain is counted. One that runs out of steps may have up to 50 meV left. The size correction (after Kumagai and Oba) uses a static permittivity of 9.2 to 9.9 by axis.", "Only the nearest neighbours are listed, so longer bonds may be left out.", "The remaining notes are on the crystal's structure and ground state.", "r²SCAN puts Cu's and Ag's filled d levels too high, so such a compound's gap is typically 0.6 to 1.1 eV too narrow, and can close."], "structure": {"cell": {"a": 7.705, "b": 10.788, "c": 5.462, "beta": 135.1}, "sites": [["Cu", "2a", 0, 0, 0], ["Cu", "2b", 0, 0.2795, 0.5], ["Ga", "2a", 0, 0.5131, 0], ["Al", "2b", 0, 0.7711, 0.5], ["Se", "4c", 0.2442, 0.1417, 0.9971], ["S", "4c", 0.249, 0.8897, 0.5072]], "relaxed_in": "r²SCAN", "starting_structure": "a calculated one from the Materials Project"}, "values": {"host_band_gap_eV": 2.17, "stable_charges": [0, -1], "further_charges_may_be_stable": true, "transition_levels": [{"charges": "0/-1", "above_valence_band_eV": 0.33, "below_conduction_band_eV": 1.84}]}, "ground_state": {"method": "r²SCAN", "program": "our DFT code", "energy_above_hull_meV_per_atom": 30, "magnetic_order": "none"}, "notes_on_the_results": {"notes": ["VASP then ran HSE06 on two of the defect's structures and on the perfect cell, with the atoms held. Those are the states that were stable in r²SCAN or might become so, and the hybrid hasn't tested any other charge. The valence-band top is the perfect cell's highest level, moved by r²SCAN's step from its k-point to the true top, and the gap of 2.2 eV is HSE06's by our DFT code.", "As the Fermi level rises through the gap, the defect's charge goes from 0 to −1. (0/−1) lies 0.33 eV above the valence-band top and 1.84 eV below the conduction-band bottom. No positive state was found to be stable in the gap (but no starting structure put a second hole into the first one's distortion).", "Counting from the valence-band top, the study from r²SCAN's energies, in the same gap, has (0/−1) at 0.45 eV. That study's energy at a charge of 0 isn't plain r²SCAN's, whose self-interaction tends to spread a carrier. The trapped hole's energy is taken from its orbital, as calculated in the same structure without that carrier.", "At a charge of −1, it has 1 Al at 1.83 Å, 1 Ga at 1.89 Å and 2 Cu at 1.99 Å, where Se had 1 Al at 2.39 Å, 1 Ga at 2.40 Å and 2 Cu at 2.43 Å, and lies 0.3 Å off the site. At a charge of 0, with one unpaired electron and 74% of the atoms' spin on two Cu and one N, it has 1 Al at 1.86 Å, 1 Ga at 1.92 Å and 2 Cu at 1.97 Å, where Se had 1 Al at 2.39 Å, 1 Ga at 2.40 Å and 2 Cu at 2.43 Å, and lies 0.3 Å off the site.", "With self-interaction taken out, the study in r²SCAN traps a hole 0.45 eV from the valence-band top, at a charge of 0. Methods can differ by half an eV or more on such a carrier, even on one structure."]}, "run_times": {"this_property": ["Our DFT code, r²SCAN single point (8 atoms, 75 k-points): 11 s on 4 vCPUs (Intel Xeon 6975P-C).", "Our DFT code, HSE06 single point with band energies (8 atoms, 112 k-points, bands at 3 k-points): 2.0 min on 16 vCPUs (AMD EPYC).", "Our DFT code, r²SCAN single point with band energies (8 atoms, 128 k-points, bands at 4 k-points): 14 s on 4 vCPUs (AMD EPYC).", "Our DFT code, r²SCAN DFPT Γ-point phonons, permittivity and Born charges with their ground state (8 atoms, 128 k-points, further k-points of its own for the field's response): 93 s on 16 vCPUs (AMD EPYC).", "pydefect, finite-size charge corrections, 12 runs: 2 to 3 s each on 4 vCPUs (AMD EPYC), summing to 34 s.", "Its runs, timed or not, include those on the perfect crystal, and the semilocal search for the defect's structures."]}}